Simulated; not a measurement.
{"formula": "C26H34Cl2N6O4", "space_group": "P-1", "property": "refractive index and optical absorption", "method": {"name": "r²SCAN+rVV10 by independent particles, moved to HSE06's gap, without excitons, local fields, phonons or spin–orbit coupling", "program": "dft", "known_error": "In our tests on three crystals of molecules or rare-gas atoms the refractive index was 6 to 9% too high, partly because their relaxed cells are denser than the measured ones."}, "notes": ["Local fields, which are strong in a molecule or a molecular ion, would lower the index most along its bonds, and can halve the birefringence, though they hardly changed a carbonate's.", "The onsets rest on HSE06's gap, which is too narrow in such crystals, and leave out excitons, which lower a real edge and so take back much of that error, or reverse it. In our two tests, that gap lay 0.3 and 0.4 eV above the measured edge of absorption.", "Coordinates of k are in the reciprocal axes of the conventional cell.", "The remaining notes are on the crystal's structure and ground state.", "In a crystal of molecules, the gap in r²SCAN+rVV10 was typically 35 to 45% narrower than by G₀W₀ in our tests."], "values": {"refractive_index_at_long_wavelengths": 1.82, "electronic_permittivity": 3.3, "refractive_index_at_589_nm": 1.89, "refractive_index_at_589_nm_by_polarisation": {"at 25° from a": 1.55, "at 44° from c": 1.93, "nearly perpendicular to the ac plane": 2.13}, "birefringence_at_long_wavelengths": 0.48, "birefringence_at_589_nm": 0.582, "abbe_number": 14, "onset_of_direct_absorption_at_1_per_μm_eV": 4.01, "onset_above_band_gap_eV": 0.0, "onset_of_direct_absorption_at_10_per_μm_eV": 4.04, "direct_absorption_at_589_nm_per_μm": 0, "efficiency_of_an_ideal_solar_cell_0.5_μm_thick_by_direct_absorption_percent": 0.0}, "structure": {"cell": {"a": 7.461, "b": 9.657, "c": 10.201, "alpha": 69.79, "beta": 71.89, "gamma": 82.55}, "sites": [["C", "2i", 0.0236, 0.0336, 0.2283], ["C", "2i", 0.0308, 0.8839, 0.2679], ["C", "2i", 0.1261, 0.2764, 0.0435], ["C", "2i", 0.133, 0.1213, 0.0887], ["C", "2i", 0.1452, 0.8107, 0.1697], ["C", "2i", 0.1516, 0.6564, 0.2057], ["C", "2i", 0.2384, 0.3545, 0.9091], ["C", "2i", 0.2535, 0.0524, 0.9903], ["C", "2i", 0.2563, 0.8937, 0.0298], ["C", "2i", 0.2613, 0.593, 0.1046], ["C", "2i", 0.3589, 0.2763, 0.8219], ["C", "2i", 0.3638, 0.6853, 0.9685], ["C", "2i", 0.4544, 0.0047, 0.5758], ["H", "2i", 0.0509, 0.1834, 0.6258], ["H", "2i", 0.0644, 0.9095, 0.6984], ["H", "2i", 0.0317, 0.3315, 0.1161], ["H", "2i", 0.075, 0.2665, 0.3608], ["H", "2i", 0.0681, 0.5893, 0.3117], ["H", "2i", 0.2555, 0.3047, 0.3839], ["H", "2i", 0.2356, 0.474, 0.8684], ["H", "2i", 0.2679, 0.4744, 0.1294], ["H", "2i", 0.2977, 0.4751, 0.5019], ["H", "2i", 0.3163, 0.0692, 0.3425], ["H", "2i", 0.3227, 0.8834, 0.4283], ["H", "2i", 0.3544, 0.0979, 0.5738], ["H", "2i", 0.381, 0.9038, 0.6492], ["H", "2i", 0.4531, 0.335, 0.7168], ["H", "2i", 0.4506, 0.6384, 0.8859], ["H", "2i", 0.4776, 0.3822, 0.4509], ["H", "2i", 0.4756, 0.9549, 0.2615], ["O", "2i", 0.2103, 0.2454, 0.3397], ["O", "2i", 0.3402, 0.3864, 0.4746], ["N", "2i", 0.3661, 0.1307, 0.86], ["N", "2i", 0.3636, 0.8307, 0.9313], ["N", "2i", 0.402, 0.9749, 0.3603], ["Cl", "2i", 0.2231, 0.6658, 0.5845]], "relaxed_in": "r²SCAN+rVV10", "starting_structure": "a measured one from the Crystallography Open Database"}, "ground_state": {"method": "r²SCAN+rVV10", "program": "dft", "energy_above_hull_meV_per_atom": 140, "magnetic_order": "none"}, "notes_on_the_results": {"notes": ["Every transition is moved up by 0.68 eV, which makes the least direct gap 4.01 eV, as in HSE06. That is also its band gap, to within 0.02 eV.", "The transition across r²SCAN+rVV10's least direct gap, at the zone-boundary point k = (0.5, 0.5, 0), is forbidden or nearly so: its Kane energy 2|p|²/m is under 0.01 eV. The first transition at that point whose mean Kane energy is 1 eV or more lies 0.13 eV higher. But absorption is strong just above that gap, so the transition across the least direct gap doesn't describe the edge.", "Some polarisation reaches 1 per μm at 4.01 eV, and at 4.12 eV all of them do, a spread of 0.11 eV. The first polarisation lies at 13° from b and the last at 31° from c, 88° apart.", "Up to 11 eV, the mean ε₂, smoothed by 0.1 eV, has peaks of 5.7 at 4.3 eV, 2.0 at 5.7 eV, 1.2 at 7.1 eV and 1.9 at 7.8 eV.", "The remaining notes are on the crystal's structure and ground state.", "Its volume ends 8% smaller than in the measured structure from which it began. The calculation leaves out thermal and zero-point expansion."]}, "run_times": {"this_property": ["HSE06 single point with band energies (72 atoms, 12 k-points, bands at 6 k-points): 58 s on 32 vCPUs (Intel Xeon).", "r²SCAN+rVV10 single point with independent-particle optics (72 atoms, 36 k-points, 268 bands, k·p interpolation between the k-points): 38 s on 16 vCPUs (AMD EPYC).", "r²SCAN+rVV10 single point with independent-particle optics (72 atoms, 36 k-points, 1 k-point for the optics, 98 empty bands): 52 s on 16 vCPUs (Intel Xeon).", "Together these used 55 vCPU-minutes."]}}